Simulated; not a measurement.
{"formula": "YMgAl4", "space_group": "P-3m1", "property": "optical response and colour of a metal", "method": {"name": "r²SCAN", "program": "dft", "known_error": "In our tests on 21 metals, its reflectance near 633 nm missed the measured one by 4 percentage points in the median, but by 19 to 28 in copper, TiN and AuAl₂, and in an earlier test by 38 in VN."}, "notes": ["The spectrum is that of independent particles, without local fields or spin–orbit coupling. The free electrons' damping isn't calculated, but taken as 0.1 eV. The transitions between bands are smeared by 0.1 eV, and their lifetimes, which would smooth peaks and dips, are left out.", "A reflectance is a flat surface's at normal incidence, and the colour is that of its mirror reflection in daylight. They and ε are means over polarisations. The film is free-standing and has that mean ε, and the sunlight is AM1.5G. The sphere is far smaller than the wavelength, and a value for a range is a mean over photon energy. The dip is the lowest clear local minimum from 390 to 750 nm, and its place is only rough.", "The lowest plasmon is taken as the first energy at which ε₁ rises through zero with an ε₂ under 2, or under 5 if that zero is sharp. The strongest peak of energy loss can lie far higher. Over 8 eV ε₁ often grazes zero, so the plasmon can be many eV wide, and another zero could have counted. Its energy hasn't been tested against measurement."], "structure": {"cell": {"a": 5.517, "c": 8.753}, "sites": [["Y", "2d", "1/3", "2/3", 0.0687], ["Mg", "2d", "1/3", "2/3", 0.4426], ["Al", "1a", 0, 0, 0], ["Al", "1b", 0, 0, 0.5], ["Al", "6i", 0.171, 0.829, 0.7473]], "relaxed_in": "r²SCAN", "starting_structure": "a calculated one from the Materials Project"}, "values": {"unscreened_plasma_energy_of_free_electrons_eV": 3.99, "least_unscreened_plasma_energy_over_polarisations_eV": 3.73, "polarisation_of_plasmon_and_onset": "none, as they are those of the mean ε", "lowest_plasmon_eV": 14.42, "interband_onset_eV": null, "reflectance_percent": {"450 nm": 70, "550 nm": 67, "633 nm": 65, "650 nm": 66}, "permittivity_at_633_nm": {"ε1": -7.2, "ε2": 32}, "dip_in_reflectance": {"wavelength_nm": 600, "reflectance_percent": 65}, "interband_ε2": {"0.5 eV": 93, "0.75 eV": 92, "1 eV": 66, "1.25 eV": 47, "1.5 eV": 40, "2 eV": 32, "3 eV": 19, "5 eV": 4.1}, "plasmonic_quality_−ε1/ε2_at_633_nm": 0.23, "colour_CIELAB": {"L*": 85, "a*": -1, "b*": -3, "C*": 3}, "sunlight_absorbed_by_an_opaque_piece_percent": 30, "daylight_through_a_10_nm_film_percent": 12, "width_of_hyperbolic_range_eV": 0.0, "absorption_of_a_small_sphere_in_water_um2_per_um3": {"400 to 700 nm": 8.8, "700 to 1350 nm": 3.1}, "mean_interband_ε2_from_800_to_2500_nm": 67}, "ground_state": {"method": "r²SCAN", "program": "dft", "energy_above_hull_meV_per_atom": 28, "magnetic_order": "none"}, "notes_on_the_results": {"notes": ["The free electrons' plasma energy is 3.99 eV (4.1 across c and 3.7 along c). The mean ε₁ first rises through zero at 0.56 eV, but with an ε₂ of 102 that is too damped to count as a plasmon. The lowest zero that is sharp, or has little loss, is the plasmon at 14.42 eV.", "The mean ε₂ of the transitions between bands is already over 1 at 0.3 eV, the lowest energy that is looked at, so no onset is given. A clear window, in which it stays under 1 just above the plasmon, is looked for only where the plasmon lies under 5 eV.", "The absorption of a small sphere of it in water has no strong, clear peak between 0.5 and 5 eV, but rises to 72 μm² per μm³ by 5 eV. The sphere's plasmon needs ε₁ near −3.5 and a small ε₂.", "From 0.56 eV to 0.75 eV, ε₁ is negative for one polarisation and positive for another. But to count as hyperbolic it has to be larger in size than ε₂ in both, and no such range is 0.05 eV wide. Within that stretch it comes nearest at 0.63 eV, where ε is 5.7 + 92i across c and −8.0 + 123i along c."]}, "run_times": {"this_property": ["r²SCAN single point with independent-particle optics (12 atoms, 288 k-points, 113 bands, k·p interpolation between the k-points): 53 s on 4 vCPUs (AMD EPYC)."]}}